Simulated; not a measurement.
{"series": "The hops that limit the travel of guests between the sites in β-Si3N4, at the charge +1", "what_changes": "the guest", "about": "These values are gathered from the members' own records, and the series may have further members that aren't given here. A pair of members is compared in the methods that have both. The methods disagree on it if two put it in opposite orders, each by more than any stated margin, and it's otherwise too close to tell if one is within that margin. Signs are counted likewise. A percentage is null where the mean size is within the margin. Agreement between methods doesn't show that they're right.", "quantities": [{"quantity": "the migration volume, in Å³", "methods_and_checks": ["Plane-wave PAW DFT, from supercells' stresses, with each method on its own lattice. This kind missed its check against measurements. The main methods missed five measured migration volumes, all small, by 93% of their mean size on average. Only one was in a host with a gap, germanium, where r²SCAN has the right sign but over twice the size. No saddle's anisotropy was checked. A migration volume can depend on the supercell's size, mostly in oxides and Ge. In r²SCAN a larger supercell changed 13 of 77 migration volumes by over 10% and 0.5 Å³, with a median of 19% among those. Ten of them were among the 32 in oxides, and two among the five in Ge."], "members": [{"member": "an interstitial Ag", "r²SCAN": 0.1, "HSE06": 0.1, "PBEsol": 0.1}, {"member": "an interstitial Au", "r²SCAN": 0.1, "HSE06": 0.1, "PBEsol": 0.1}, {"member": "an interstitial B"}, {"member": "an interstitial Br", "r²SCAN": -1.2, "HSE06": -1.5, "PBEsol": -1.3}, {"member": "an interstitial Cr", "r²SCAN": 0.1, "HSE06": 0.1, "PBEsol": 0.1}, {"member": "an interstitial Fe", "r²SCAN": 0.7, "HSE06": 0.6, "PBEsol": 0.8}, {"member": "an interstitial H", "r²SCAN": -0.9, "HSE06": -1.0, "PBEsol": -0.8}, {"member": "an interstitial In", "r²SCAN": 0.0, "HSE06": 0.0, "PBEsol": 0.0}, {"member": "an interstitial K", "r²SCAN": 0.1, "HSE06": 0.1, "PBEsol": 0.1}, {"member": "an interstitial P", "r²SCAN": -0.2, "PBEsol": -1.0, "DD-r²SCAN": -0.1}, {"member": "an interstitial Sb", "r²SCAN": -0.1, "HSE06": -0.1, "PBEsol": -0.1}]}]}